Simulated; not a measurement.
{"formula": "ErAu2", "space_group": "I4/mmm", "property": "relaxed structure and ground state", "method": {"name": "revPBE", "program": "our DFT code", "in_general": "The crystal is relaxed with density functional theory in our DFT code, a plane-wave PAW code, using revPBE, a GGA functional, with spin. DFT starts from a learned potential's guess (PET-MAD or PET-OMat) where that lies near the starting structure, and from the starting structure too where the guess goes far. A few collinear magnetic orders are tried wherever a moment survives, and the relaxation keeps the starting symmetry unless such an order lowers it. All this is at 0 K, for perfectly ordered crystals, without zero-point energy, spin–orbit coupling, a Hubbard U or long-range dispersion forces.", "caveats": ["Holding 4f in the core can leave false steps in formation energy against La and Lu, which keep it in the valence. We haven't measured them in revPBE. A frozen 4f shell overstates the lanthanides' contraction. In our r²SCAN tests against measured cells, insulators' volumes were typically 2% too large with Pr or Nd and 1 to 2% too small with Dy to Tm, against 0.5% too large with Y, La or Lu.", "Our PAW files hold the 4f electrons of Er in the core, as those of a trivalent ion, so its 4f moments and levels are left out unless a method treats that shell by name."]}, "notes": ["Er is calculated as trivalent, with its 4f electrons held in the core, so their moment and levels are left out. Its PAW file is pslibrary's, regenerated by Quantum ESPRESSO 7.5's atomic code with an added f projector that was set by agreement with VASP.", "Holding 4f in the core can leave false steps in formation energy against La and Lu, which keep it in the valence. We haven't measured them in revPBE. A frozen 4f shell overstates the lanthanides' contraction. In our r²SCAN tests against measured cells, insulators' volumes were typically 2% too large with Pr or Nd and 1 to 2% too small with Dy to Tm, against 0.5% too large with Y, La or Lu."], "values": {"volume_Å3_per_atom": 21.22, "density_g_per_cm3": 14.64, "formation_energy_eV_per_atom": -0.88, "band_gap_eV": 0.0, "magnetic_order_without_4f_moments": "none"}, "structure": {"cell": {"a": 3.746, "c": 9.07}, "sites": [["Er", "2a", 0, 0, 0], ["Au", "4e", 0, 0, 0.3359]], "relaxed_in": "revPBE", "starting_structure": "a measured one from the Crystallography Open Database", "before_relaxation": {"space_group": "I4/mmm", "cell": {"a": 3.662, "c": 8.92}, "sites": [["Er", "2a", 0, 0, 0], ["Au", "4e", 0, 0, 0.333]]}}, "measured": ["Measured at an unlisted temperature: a = 3.662 Å and c = 8.920 Å (Atoji, The Journal of Chemical Physics, 1972; COD 1510393). The relaxed volume is 6.4% larger. In the measured cell, the relaxed fractional coordinates put every atom within 0.03 Å of its measured place."], "notes_on_the_results": {"notes": ["Relaxed ErAu₂: space group I4/mmm, 3 atoms in the primitive cell, 21.22 Å³ per atom, 14.64 g/cm³", "Neighbours: Er has 10 Au (8 at 3.04 and 2 at 3.05 Å). Au has 5 Au (1 at 2.98 and 4 at 3.07 Å) and 5 Er (4 at 3.04 and 1 at 3.05 Å). The shortest Er–Er distance is 3.75 Å.", "Formation energy: −0.880 eV per atom, from hcp Er (space group P6_3/mmc) and fcc Au (space group Fm-3m).", "Magnetism: no moments. No lower state came from starting with parallel spins. Er's 4f moment is left out, since its 4f electrons are held in the core.", "Band gap (revPBE): none, so it is a metal. The density of states at the Fermi level, averaged over about 0.1 eV, is 0.35 per eV per atom."]}, "run_times": {"this_calculation": ["Our DFT code, revPBE single point, 4 runs (3 atoms): from 3 s (147 k-points, spin-polarised) to 7 s (512 k-points, spin-polarised, light settings) on 4 vCPUs (Intel Xeon), summing to 17 s.", "Our DFT code, revPBE relaxation, 2 runs (3 atoms): 15 s (600 k-points, 6 steps) and 43 s (3,888 k-points, 4 steps) on 4 vCPUs (Intel Xeon).", "Our DFT code, revPBE single point with band energies (3 atoms, 864 k-points, bands at 278 k-points): 7 s on 4 vCPUs (Intel Xeon).", "Together these used 5.5 vCPU-minutes."]}}